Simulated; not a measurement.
{"material": "amorphous In₈₅Sn₁₅ oxide", "nominal_atomic_percent": {"In": 33.01, "O": 61.17, "Sn": 5.83}, "how_its_cells_were_made": "The learned potential PET-MAD-S 1.6 cooled 6 melts of about 103 atoms (starting temperature 3000 to 3500 K) at 72 to 210 K/ps, with its pressure corrected to DFT's, to 45% of their starting temperature, and then to 300 K in a few ps. VASP, in r²SCAN+rVV10 without spin, then relaxed each glass's atoms and volume at 0 K. Springs kept the hot anions from pairing. So fast a quench leaves more disorder than a real glass has, and the composition may really crystallise or unmix.", "cell": "Number 4 of 6. One cell's values scatter about the glass's.", "atoms_in_the_cell": {"In": 34, "O": 63, "Sn": 6}, "structure": {"method": "A learned potential's quench, last relaxed in r²SCAN+rVV10 by our DFT code.", "cubic_cell_side_angstrom": 11.113, "positions_angstrom": {"In": [[2.69, 3.9, 5.06], [6.63, 11.0, 8.61], [0.07, 1.57, 5.07], [1.92, 1.45, 7.82], [10.63, 3.8, 8.05], [7.48, 6.38, 9.06], [2.27, 7.82, 0.77], [8.26, 0.44, 3.58], [9.18, 9.11, 9.28], [6.99, 3.29, 9.18], [9.66, 6.43, 6.64], [7.34, 4.64, 0.84], [1.98, 6.18, 8.27], [4.1, 1.28, 10.99], [5.22, 8.7, 11.11], [7.05, 8.93, 6.09], [1.16, 2.91, 10.51], [2.38, 2.28, 2.42], [5.91, 3.16, 3.28], [8.23, 5.81, 3.65], [7.55, 0.72, 0.46], [5.37, 10.5, 2.93], [1.65, 10.12, 10.0], [5.42, 6.01, 6.16], [9.56, 0.77, 8.01], [10.25, 10.22, 1.47], [2.4, 7.43, 4.75], [5.07, 1.13, 5.64], [2.24, 10.31, 3.11], [4.28, 4.77, 11.02], [4.92, 6.51, 2.7], [3.73, 9.46, 6.33], [10.04, 8.43, 4.3], [7.88, 3.32, 6.3]], "O": [[8.57, 11.1, 9.83], [9.92, 8.43, 0.05], [6.53, 7.27, 7.4], [3.34, 9.1, 10.53], [10.06, 10.32, 3.58], [1.21, 7.39, 9.87], [11.09, 1.92, 8.97], [5.97, 5.34, 4.25], [4.13, 6.74, 0.72], [2.9, 5.7, 3.59], [0.4, 6.81, 4.36], [8.86, 4.93, 5.42], [8.51, 4.52, 8.21], [9.39, 7.45, 2.61], [2.3, 0.97, 10.0], [1.1, 9.88, 0.99], [5.95, 4.19, 7.3], [1.47, 2.6, 6.14], [2.16, 3.45, 8.66], [3.46, 5.1, 6.53], [8.76, 6.06, 0.05], [1.24, 0.91, 3.45], [7.88, 3.7, 2.62], [0.89, 6.29, 1.12], [9.46, 7.09, 8.73], [5.53, 8.69, 2.03], [3.01, 3.12, 0.58], [10.05, 4.85, 2.55], [11.09, 9.88, 8.81], [5.32, 4.37, 1.68], [6.72, 2.16, 4.98], [3.76, 5.52, 9.14], [7.1, 8.18, 10.37], [2.42, 10.47, 7.73], [5.72, 11.02, 10.54], [4.04, 10.75, 4.56], [11.04, 0.14, 6.57], [5.49, 10.38, 6.97], [3.98, 1.94, 7.16], [9.73, 2.44, 6.69], [0.35, 5.47, 7.16], [7.4, 1.68, 7.9], [6.51, 1.08, 2.36], [8.09, 9.88, 1.45], [9.49, 2.07, 4.05], [10.38, 8.39, 6.37], [3.99, 2.61, 4.01], [1.18, 3.67, 3.62], [2.23, 7.86, 7.0], [6.31, 5.12, 10.17], [4.54, 7.78, 5.26], [6.9, 10.31, 4.49], [7.76, 2.75, 11.02], [3.66, 0.47, 1.81], [2.71, 8.34, 2.77], [9.31, 1.04, 1.6], [8.26, 7.51, 5.13], [8.19, 9.95, 7.56], [4.93, 2.84, 9.75], [6.99, 6.48, 1.99], [1.73, 9.46, 5.09], [0.42, 2.64, 1.28], [0.02, 4.65, 9.97]], "Sn": [[10.66, 6.48, 10.6], [8.16, 7.88, 1.1], [0.77, 5.49, 2.93], [4.08, 3.76, 8.07], [0.79, 9.47, 6.93], [9.82, 2.9, 2.26]]}}, "density": {"method": "The volume that VASP's r²SCAN+rVV10 gave after the learned potential's quench.", "known_error": "It was 4% from the measured density (root mean square) in 45 oxide glasses and dense films.", "g_per_cm3": 6.81}, "thermal_conductivity": {"method": "Calculated by the harmonic theory of Allen and Feldman, in r²SCAN+rVV10 without spin, by our plane-wave PAW DFT code. That relaxed the cell's atoms again at its volume, to 0.003 eV/Å, and found its force constants by perturbation theory, at 500 eV and Γ. They were interpolated to 4×4×4 wavevectors, with the long-ranged forces of the Born charges. A mode's diffusivity sums its couplings to the others by the heat flux, and we gave that sum's delta function a Gaussian's standard deviation of 0.95 meV, which is four spacings of the lower half of the modes. The modes have Bose–Einstein statistics, and the structure is frozen at every temperature. Anharmonicity, the long free paths of sound waves, any electrons' heat and a film's interfaces are left out.", "known_error": "It usually reads low, and it failed its check on films. For about 55 bulk oxide glasses at room temperature, it gave a median 0.8 of the measured value, and 0.65 to 1.1 for eight in ten. About a quarter of those were measured as diffusivities, which we multiplied by our own heat capacities. For 19 oxide and nitride films the median was 0.8 too, but that range was 0.5 to 1.6, and it predicted the changes between one laboratory's films no better than assuming none. In–Zn and In–Ga–Zn oxides read 0.45 to 0.75, and no oxide of Hf or Zr could be checked. Other temperatures are nearly unchecked, and the cold values can be much lower still, as Si₃N₄'s was at 100 K.", "at_300_k_w_per_m_k": 0.753, "along_x_y_and_z_at_300_k_w_per_m_k": [0.737, 0.781, 0.741], "by_temperature_w_per_m_k": {"100 K": 0.431, "150 K": 0.563, "200 K": 0.652, "250 K": 0.712, "300 K": 0.753, "400 K": 0.802, "500 K": 0.828, "600 K": 0.844}}, "dielectric_response": {"method": "Perturbation theory in r²SCAN+rVV10 by our DFT code, on a shifted 2×2×2 mesh, with the ions' part from the harmonic modes at Γ. One soft mode can dominate that part in a cell.", "known_error": "These weren't themselves checked against measurements. In 356 oxide cells both constants were a median 2% above those of a method in VASP, whose static constant erred by about 25% against measured oxides. That one was 1.6 to 1.8 times too high for five of nine films with much La or Zr, and only 0.4 to 0.6 of the four highest measured constants, those of Nb₂O₅, SrTa₂O₆, LaLuO₃ and a bismuth borate.", "electronic_dielectric_constant": 4.5, "static_dielectric_constant": 19.3, "mean_born_charges_e": {"In": 3.29, "O": -2.16, "Sn": 4.01}}, "notes_on_the_results": {"remarks": ["2 of the 6 melts showed Bragg peaks at first, and ended amorphous only when cooled again, faster."]}, "run_times": ["r²SCAN+rVV10 relaxation, perturbation theory with a field and Allen–Feldman sums in our DFT code (103 atoms): 749 s on 16 vCPUs (AMD EPYC)."]}